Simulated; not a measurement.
{"formula": "Cs2BaTlSb2", "space_group": "Pmc2_1", "property": "Mössbauer parameters", "of": {"nucleus": "121Sb"}, "method": {"name": "r²SCAN+rVV10", "program": "dft", "known_error": "In our tests its isomer shifts missed 16 measured ones by 0.5 mm/s on average, and its quadrupole couplings missed 83 measured ones of various elements, three of them Sb's, by 10% in the median."}, "notes": ["The parameters are for atoms at rest. Velocities are for the γ ray of 37.13 keV. The coupling is eQVzz, for the ground level's tabulated quadrupole moment Q of −543 mb (Stone, IAEA, INDC(NDS)-0833, 2021). A site's number counts its element's sites in the structure's order.", "The isomer shift is against InSb, from the density at the nucleus by a straight line that is fitted to the measured shifts of 16 sites. In our tests that line put InSb itself at +0.47 mm/s, and not at zero. How well it ranks similar crystals hasn't been tested.", "Spin–orbit coupling is left out, which can move the gradients at and beside Tl and Sb. In our tests it moved some heavy elements' by next to nothing, and Bi's in Bi₂Se₃ by over half.", "Where the asymmetry is near 1, the signs and Vzz's axis say little."], "caution": "The crystal's structure or ground state is in some doubt; see the notes after the results.", "values": {"sites": {"Sb1": {"isomer_shift_mm_per_s": -0.32, "quadrupole_coupling_mm_per_s": -15.95, "Vzz_1e21_V_per_m2": 36.4, "asymmetry": 0.28, "Vzz_axis": "along a"}, "Sb2": {"isomer_shift_mm_per_s": 0.24, "quadrupole_coupling_mm_per_s": -9.66, "Vzz_1e21_V_per_m2": 22.0, "asymmetry": 0.87, "Vzz_axis": "at 29° to its shortest bond (to Tl)"}}, "mean_isomer_shift_mm_per_s": -0.04}, "structure": {"cell": {"a": 5.639, "b": 10.291, "c": 8.41}, "sites": [["Cs", "2a", 0, 0.157, 0], ["Cs", "2b", 0.5, 0.0657, 0.3038], ["Ba", "2a", 0, 0.474, 0.299], ["Tl", "2b", 0.5, 0.3198, 0.6483], ["Sb", "2a", 0, 0.2123, 0.567], ["Sb", "2b", 0.5, 0.3907, 0.0266]], "relaxed_in": "r²SCAN+rVV10", "starting_structure": "a calculated one from the Alexandria database"}, "ground_state": {"method": "r²SCAN+rVV10", "program": "dft", "energy_above_hull_meV_per_atom": 18, "magnetic_order": "none"}, "notes_on_the_results": {"notes": ["By Löwdin's projections, Sb1's valence shell holds 1.58 s and 3.67 p electrons, of which the p orbital along the axis of Vzz holds 0.97 electrons, and the two across it 1.35 each on average; Sb2's valence shell holds 1.56 s and 3.70 p electrons, of which the p orbital along the axis of Vzz holds 1.07 electrons, and the two across it 1.31 each on average. These counts move charge from anions to cations, so they compare only between sites with like neighbours, and to about 0.03 electron. In our tests such counts followed large changes of a gradient, but not always those of about 10%. In a few test crystals an s electron was worth about −19 mm/s of shift, and a p electron +1.", "The remaining notes are on the crystal's structure and ground state.", "The crystal's relaxation moved far from the starting structure."]}, "run_times": {"this_property": ["r²SCAN+rVV10 single point with electric field gradients, 2 runs (12 atoms): 17 s (200 k-points) and 43 s (420 k-points) on 16 vCPUs.", "r²SCAN+rVV10 single point (12 atoms, 200 k-points): 50 s on 16 vCPUs (Intel Xeon).", "Together these used 29 vCPU-minutes."]}}